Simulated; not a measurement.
{"formula": "Rb3ScO3", "space_group": "C2/m", "property": "Bader charges", "method": {"name": "r²SCAN, with Bader's analysis of the density", "program": "our DFT code", "known_error": "In our tests on over 100 crystals, our DFT code's and VASP's mean charges of an element differed by 0.01 e in the median, and by about 0.3 e at most, in perchlorates, where our DFT code's match a calculation with all the electrons."}, "notes": ["A Bader charge is not an oxidation state: in a salt it's usually smaller, and in an alloy it also counts how the atoms share the space.", "Our own script averages the atoms' charges, and gives any maximum of the density on a bond between two like atoms of a non-metal or metalloid to those atoms.", "The remaining notes are on the crystal's structure and ground state.", "The gap in r²SCAN is typically 20 to 30% too narrow, by our tests."], "caution": "The crystal's structure or ground state is in some doubt; see the notes after the results.", "values": {"mean_charges_e": {"Rb": 0.81, "Sc": 1.91, "O": -1.45}, "mean_basin_volumes_Å3": {"Rb": 26.7, "Sc": 10.3, "O": 20.6}}, "structure": {"cell": {"a": 7.516, "b": 11.826, "c": 6.997, "beta": 101.23}, "sites": [["Rb", "4g", 0, 0.1988, 0], ["Rb", "4h", 0, 0.262, 0.5], ["Rb", "4i", 0.3649, 0, 0.1449], ["Sc", "4i", 0.1703, 0, 0.6474], ["O", "4i", 0.0989, 0, 0.3497], ["O", "8j", 0.2054, 0.3651, 0.2336]], "relaxed_in": "r²SCAN", "starting_structure": "a calculated one from the Open Quantum Materials Database"}, "ground_state": {"method": "r²SCAN", "program": "our DFT code", "energy_above_hull_meV_per_atom": 5, "magnetic_order": "none"}, "notes_on_the_results": {"notes": ["The remaining notes are on the crystal's structure and ground state.", "The crystal lies 5 meV per atom above another structure of this formula, one built by analogy in space group P2_1/c."]}, "run_times": {"this_property": ["Our DFT code, r²SCAN single point with Bader charges (14 atoms, 128 k-points): 45 s on 4 vCPUs (Intel Xeon)."]}}